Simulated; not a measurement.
{"formula": "SrAg2RuF8", "space_group": "P2/m", "property": "Bader charges", "method": {"name": "r²SCAN, with Bader's analysis of the density", "program": "our DFT code", "known_error": "In our tests on over 100 crystals, our DFT code's and VASP's mean charges of an element differed by 0.01 e in the median, and by about 0.3 e at most, in perchlorates, where our DFT code's match a calculation with all the electrons."}, "notes": ["Sites are numbered by element in the order of the structure's list, and are given only where an element's atoms differ by 0.05 e or more.", "A Bader charge is not an oxidation state: in a salt it's usually smaller, and in an alloy it also counts how the atoms share the space.", "Our own script averages the atoms' charges, and gives any maximum of the density on a bond between two like atoms of a non-metal or metalloid to those atoms.", "The remaining notes are on the crystal's structure and ground state.", "r²SCAN can choose the wrong magnetic order, or give one to a crystal that really has none."], "caution": "The crystal's structure or ground state is in some doubt; see the notes after the results.", "structure": {"cell": {"a": 4.287, "b": 7.45, "c": 5.586, "beta": 95.43}, "sites": [["Ag", "2i", 0, 0.2512, 0], ["Sr", "1g", 0.5, 0, 0.5], ["Ru", "1h", 0.5, 0.5, 0.5], ["F", "2m", -0.003, 0, 0.2575], ["F", "2n", 0.1254, 0.5, 0.2922], ["F", "4o", 0.3946, 0.2997, 0.7064]], "relaxed_in": "r²SCAN", "starting_structure": "a calculated one from the Alexandria database"}, "values": {"mean_charges_e": {"Ag": 0.83, "Sr": 1.74, "Ru": 2.16, "F": -0.7}, "charges_of_unlike_sites_e": {"F1": -0.8, "F2": -0.62, "F3": -0.68}, "mean_basin_volumes_Å3": {"Ag": 19.7, "Sr": 17.2, "Ru": 10.7, "F": 13.6}}, "ground_state": {"method": "r²SCAN", "program": "our DFT code", "energy_above_hull_meV_per_atom": 45, "magnetic_order": "antiferromagnetic"}, "notes_on_the_results": {"notes": ["The remaining notes are on the crystal's structure and ground state.", "Without a U, the gap in r²SCAN of a compound with moments on an open d shell can be several times too narrow.", "The ground state leaves out spin–orbit coupling, which is strong on Ru, and can change or remove the moments, and with them the order and any gap."]}, "run_times": {"this_property": ["Our DFT code, r²SCAN single point with Bader charges (24 atoms, 120 k-points, spin-polarised): 36 s on 16 vCPUs (AMD EPYC)."]}}